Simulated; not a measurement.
{"fragment": "AlCl3", "formula": "AlCl3", "covered_by": "CO*, 6 in the cell, or 6.6 a nm²", "face": "CoAl(110)", "about": "Part of a network of reactions for the thermal atomic layer deposition of CoAl on itself. The slab was cut from the crystal at rev-vdW-DF2's lattice (a = 2.839 Å), and is 6.2 Å thick, with its lowest 50% of atoms held and Al and Co outermost. It's the face that NiAl and RhAl have lowest in rev-vdW-DF2, and its surface energy is 5% above that of CoAl's own lowest, (210), at the middle of the film's range of chemical potentials. In rev-vdW-DF2's tests of this slab with Cl, CO and an adatom, a finer k-mesh than the energies' moved an energy of adsorption by up to 0.02 eV (0.8%), a wider cell (where the site was the same) by 0.006 eV (0.3%), and more held layers by 0.04 eV (1.9%), where the percentages are of those energies' mean size. The clean slab has no moment in rev-vdW-DF2, but r²SCAN+rVV10 has a magnetic state that is 41 meV an atom lower, which isn't used.", "method": "Plane-wave PAW DFT in our DFT code. rev-vdW-DF2 made the structures and vibrations, from starts that learned potentials proposed, and r²SCAN+rVV10, optB88-vdW and RPBE are single points on those structures. optB88-vdW is close kin to rev-vdW-DF2, so their agreement shows little. RPBE has no dispersion, so it binds large fragments too weakly, to the slab and to each other. A star marks what is adsorbed. Energies are electronic, with no zero-point energy unless they say so. PET-MAD ran with D3 dispersion. The slab is Al32Co32, with its lowest 32 atoms held, in a cell of 0.91 nm² by 25 Å, with a dipole correction. Its k-mesh is 2×2 shifted for structures and 3×3 shifted for energies, which are extrapolated from a Gaussian smearing of 0.2 eV. Each energy had a search for lower electronic states. rev-vdW-DF2's also tested for a magnet, and the other methods have spin only where it found one. In a bond or a structure the slab's atoms are marked (s) and the layer's (l), and z is from the slab's highest atom under the layer alone. Atoms count as bonded within 1.22 times the sum of their covalent radii plus 0.1 Å, and hollows of different stacking aren't told apart. Wavenumbers are with the slab held still, so by the reduced mass the stretch of a bond to one of its atoms is too low, by up to about half where that atom is much the lighter. The layer is held still too, so the stretch of a heavy atom's bond to one of its light atoms can be several times too low. The layer's copies are spectators, and whatever the equation names is added to them. Every structure has that same count, which stay whole on the slab but are arranged anew, and its energy is taken against the layer alone, as its own search arranged it, which needn't be the lowest way. What is added can squeeze the spectators into the rest of a small cell, which can cost more than on a wide face at this coverage. Only a metal atom that is added, bare or in a complex, may bond to spectators, and not if one of its ligands is their like. Any other bond to one counts as another species, and so as another step. Whether such a layer would form, or last at a process's temperature, isn't tested here.", "the_layer_alone_in_rev-vdW-DF2": {"copies_by_their_bonds": {"C to 1 Co": 6}}, "known_errors": ["Against 9 binding energies of H, O and small molecules on Ru, Rh and Ir, derived from measurements, the mean absolute error was 0.33 eV (29% of the mean size) in rev-vdW-DF2, 0.49 (43%) in r²SCAN+rVV10, 0.33 (29%) in optB88-vdW and 0.29 (25%) in RPBE. In rev-vdW-DF2, all of them were too strong. RPBE's error is mostly that of NH₃ and two alkanes, which it binds too weakly or not at all. In rev-vdW-DF2, 7 differences between them of over 0.2 eV (0.61 on average) were 25% off, and 100% had the right sign. So rev-vdW-DF2 missed our pass mark (0.2 eV and 25%, with differences under 50% off and 85% right in sign). Trends between faces are barely tested. No measured case had a halogen, a precursor or a large ligand, or was on Mo or a compound.", "In all 26 whole reactions that were checked against tabulated enthalpies (of metal halides, carbonyls and RuO₄), all four methods put the way from the gaseous precursor to the film too far uphill, by a mean 1.6 to 1.9 eV a molecule (47% to 57% of the mean size). Their spread doesn't show this error, and how it's shared among the steps is unknown.", "That check is of clean faces. Among spectators only two values were checked, water's binding among O on Ru and CO's barrier to burning among O on Rh (with 0.44 of a layer, against the measured 0.5), and the mean absolute error was 0.18 eV (20% of the mean size) in rev-vdW-DF2, 0.33 (37%) in r²SCAN+rVV10, 0.18 (21%) in optB88-vdW and 0.27 (30%) in RPBE. These are too few for a pass.", "A lower arrangement may exist. A fragment that is no step's reactant has seldom had such a start.", "Of 161 random states and tops on covered faces, a search twice as long from another seed found one lower by over 0.1 eV for 29 (18%), by 1.12 eV at most, and only a higher one for 25. It found one for 1 of the 2 that had none.", "In 14 random cases with no spin in the narrower cells, VASP's r²SCAN+rVV10 gave the saddles' heights over their two ends within 0.008 eV of this program's on average (1.0% of their mean size), and 0.04 eV at worst."], "search": "The learned potential PET-MAD relaxed 56 starts, and then 32 changes to the lowest. The starts brought the free molecule down onto the layer or into a hole in it, or took its poses from the clean face, so a lower form may lie behind a barrier. Another learned potential relaxed the lowest again. DFT relaxed 4 of the proposed structures.", "reaction": "AlCl3(g) → AlCl3*", "its_energy_eV": {"covered": {"rev-vdW-DF2": -1.36, "r²SCAN+rVV10": -1.68, "optB88-vdW": -1.41, "RPBE": 0.42, "range": "2.10 eV, 172% of their mean size (0.32 eV without RPBE)", "signs": "differ, but only by RPBE's"}, "clean": {"rev-vdW-DF2": -1.95, "r²SCAN+rVV10": -2.07, "optB88-vdW": -1.96, "RPBE": -0.97}}, "rise_from_the_clean_face_eV": {"rev-vdW-DF2": 0.59, "r²SCAN+rVV10": 0.39, "optB88-vdW": 0.55, "RPBE": 1.39, "range": "1.00 eV, 137% of their mean size (0.20 eV without RPBE)", "signs": "agree"}, "entrance": "PET-MAD pressed the molecule through the layer onto the slab and lifted it off in several ways, and DFT relaxed only the highest point of the lowest one or two, with the height of its centre held and springs that keep its bonds from stretching far, which can raise it. A point whose layer then moved by over 0.8 Å is passed over, so the easiest way in may be lower. It lay 4.9 Å from the slab, and at -0.42 eV against the free molecule in rev-vdW-DF2. So no clear barrier over the gas was seen, but the potential may hide one further in.", "in_rev-vdW-DF2": {"bonded": "Al to 3 Al and 1 Co; Cl to 1 Al; Cl to 1 Co", "bonded_on_the_clean_face": "Al to 2 Al and 1 Co; Cl to 1 Al; Cl to 1 Co", "bonds_to_the_slab_Å": {"Al1–Co(s)": [2.32], "Al1–Al(s)": [3.08, 3.1, 3.14], "Cl3–Al(s)": [2.63], "Cl4–Co(s)": [2.46]}, "own_bonds_Å": {"Al1–Cl2": 2.13, "Al1–Cl3": 2.23, "Al1–Cl4": 2.28}, "bader_charge_e": -0.1, "bader_charges_e": {"Al1": 2.19, "Cl2": -0.78, "Cl3": -0.8, "Cl4": -0.71}, "work_function_eV": {"the_layer_alone": 5.87, "with_it": 6.15}, "wavenumbers_cm-1": "56 74 90 110 115 133 147 167 235 336 391 505", "to_the_nearest_spectators_Å": ["Cl3–C(l) 3.12", "Cl4–C(l) 3.13", "Cl3–C(l) 3.32"], "structure_Å": "Al1 0.00 0.00 2.09; Cl2 1.25 -1.08 3.42; Cl3 -2.09 -0.02 2.86; Cl4 0.70 2.17 2.29; Al(s) -1.02 1.97 -0.05; Al(s) 2.27 -0.36 0.00; Al(s) -2.55 -0.30 0.29; Co(s) -0.14 -0.32 -0.20; Co(s) 1.46 1.95 -0.05; C(l) -3.81 2.29 1.65; C(l) 3.02 4.19 1.70; C(l) -5.21 -0.24 1.74"}, "doubts": ["Some of these results are doubtful; see the notes after them."], "notes_on_the_results": {"doubts": ["In rev-vdW-DF2 2 of 5 starts of AlCl3* on the clean face didn't stay as they were. The lowest of those became AlCl2* + Cl*, 0.40 eV below the given state, which may be short-lived.", "On PET-MAD 66 of 112 starts of AlCl3* on the clean face broke up, so it may split as it lands. Its state is only the lowest that stayed whole."]}, "run_times": ["a search for a fragment's layers with the learned potential PET-MAD (92 atoms): 2,304 s on 16 vCPUs (AMD EPYC).", "anneals by molecular dynamics, and relaxations with a learned potential, and not DFT (76 atoms): 90 s on one shared H100.", "relaxations with a learned potential, and not DFT, 2 runs (76 to 80 atoms): 1 to 2 s each on one shared H100.", "rev-vdW-DF2 relaxation of a slab in our DFT code, 9 runs (76 to 80 atoms): 61 to 512 s each on 16 vCPUs (AMD EPYC, Intel Xeon).", "rev-vdW-DF2 single point on a slab in our DFT code, with a search for lower electronic states, 6 runs (76 to 80 atoms): 32 to 2,120 s each on 16 vCPUs (AMD EPYC, Intel Xeon).", "a search for a fragment's poses with the learned potential PET-MAD (68 atoms): 570 s on 16 vCPUs (AMD EPYC).", "a search for a fragment's poses among spectators with the learned potential PET-MAD (80 atoms): 812 s on 16 vCPUs (AMD EPYC).", "r²SCAN+rVV10 single point on a slab in our DFT code, with a search for lower electronic states, 3 runs (76 to 80 atoms): 87 to 130 s each on 16 vCPUs (AMD EPYC).", "optB88-vdW single point on a slab in our DFT code, with a search for lower electronic states, 3 runs (76 to 80 atoms): 30 to 195 s each on 16 vCPUs (AMD EPYC, Intel Xeon).", "RPBE single point on a slab in our DFT code, with a search for lower electronic states, 3 runs (76 to 80 atoms): 21 to 58 s each on 16 vCPUs (AMD EPYC, Intel Xeon).", "rev-vdW-DF2 force constants of an adsorbate by finite differences in our DFT code (80 atoms): 252 s on 16 vCPUs (AMD EPYC).", "rev-vdW-DF2 relaxation with a molecule's height held in our DFT code, with the learned potential PET-MAD choosing the steps, 2 runs (80 atoms): 48 to 73 s each on 16 vCPUs (AMD EPYC, Intel Xeon)."]}